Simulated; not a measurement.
{"formula": "MnS", "space_group": "Fm-3m", "property": "lattice thermal conductivity", "of": {"temperature_K": 600}, "method": {"name": "the phonons' Boltzmann equation with three-phonon, four-phonon and isotope scattering but none by spins, and wave-like tunnelling between branches, on forces from r²SCAN", "program": "The DFT code, phono3py 4.13 and FourPhonon 1.3, with our own scripts for the force constants", "known_error": "In our tests near 300 K, some in PBEsol, crystals that were too anharmonic for this method or had imaginary modes came out at 0.3 to 4 times the measured value."}, "notes": ["Wavevectors q are in the reciprocal axes of the conventional cell.", "The remaining notes are on the crystal's structure and ground state.", "A real form can lie above another if it is made at high pressure or temperature. DFT can also misrank two forms, as r²SCAN puts rutile above anatase, and hcp Co above bcc.", "The competing phase MnS in space group F-43m has its ions in tetrahedra, and isn't the usual form, which is rock salt.", "r²SCAN can choose the wrong magnetic order, or give one to a crystal that really has none."], "caution": "Some of these results are doubtful; see the notes after them.", "values": {"conductivity_W_per_m_K": null}, "structure": {"cell": {"a": 5.168}, "sites": [["Mn", "4a", 0, 0, 0], ["S", "4b", 0.5, 0.5, 0.5]], "relaxed_in": "r²SCAN", "starting_structure": "a measured one from the Crystallography Open Database"}, "ground_state": {"method": "r²SCAN", "program": "dft", "energy_above_hull_meV_per_atom": 45, "magnetic_order": "antiferromagnetic"}, "notes_on_the_results": {"notes": ["The conductivity isn't settled, since in displacements as large as thermal motion's at 600 K the cubic forces are 32.3% of the harmonic ones, and we trust force constants of the lattice at rest only up to 30%. The fitted force constants give no imaginary phonon.", "Its phonons' widths are on average 15.2% of their frequencies, counting none as over 100%, where we trust this perturbation theory only up to 8%. The solution itself came to 2.42 W/(m K), as a mean over directions. That and the figures below may be far off, and count as no values. In our tests, crystals that were too anharmonic mostly came out at 0.4 to 0.9 times their measured conductivities, but CuI at 4 times. The force constants were fitted to the forces in 66 randomly displaced supercells, with Born charges found by perturbation theory with PBEsol+U, on the crystal as relaxed in that, with a U of 3.9 eV on Mn.", "The forces are those of the antiferromagnetic state that was calculated, at 0 K. Its spins then have less symmetry than the crystal, so the fit averages the force constants over their domains, and misses the harmonic forces by 8.6%. Heat that the spins carry is left out, and so is their scattering of phonons. That scattering would lower the lattice's part, above all where the spins are disordered. In our test at 300 K, MnF₂, MnO and MnTe, and NiO and Fe₂O₃ with a U, came out at 0.7 to 1.4 times their measured conductivities, but Cr₂O₃ at 3.4 times.", "The heat capacity is 2.36 MJ/(m³ K). In displacements as large as classical thermal motion's, the cubic forces are 32% of the harmonic ones. The strongest bonds set that figure, which says little of a loosely held atom. Over all the modes, most of which carry little heat, the phonons' widths are on average 15.2% of their frequencies. Four-phonon collisions make 38% of the scattering of those that carry the heat.", "Half of the heat is carried by phonons below 55 cm⁻¹, and nine tenths below 178, in a spectrum that reaches 303. Half is carried by free paths of over 15 nm, in modes that hold 0.48% of the heat capacity. Half is carried by phonons that are faster than 3.2 km/s, and half by those that live longer than 3.5 ps. These medians follow whichever modes still carry the heat, so more scattering can raise them.", "By frequency, in steps of 25 cm⁻¹ from zero, the shares of the heat are 15, 33, 10, 9, 5, 10, 8, 3 and 3%, with 4% above 225. By branch, counted from the lowest at each wavevector, they are 24, 21, 44, 3, 7 and 0%.", "These are the 8 modes with the largest shares of the heat on this mesh of 9,261 wavevectors, each with its number of equivalent wavevectors, its frequency, speed and lifetime, and their joint share: branch 3 at q = (1/21, 1/21, 1/21), ×8, 31 cm⁻¹, 5.8 km/s, 43 ps, 12.3%; branch 1 at q = (2/21, 0, 0), ×6, 20 cm⁻¹, 3.2 km/s, 100 ps, 6.3%; branch 2 at q = (2/21, 0, 0), ×6, 20 cm⁻¹, 3.2 km/s, 100 ps, 6.3%; branch 2 at q = (2/21, 2/21, 0), ×12, 28 cm⁻¹, 3.2 km/s, 37 ps, 3.8%; branch 1 at q = (4/21, 2/21, 0), ×24, 44 cm⁻¹, 2.9 km/s, 24 ps, 3.2%; branch 3 at q = (2/21, 2/21, 0), ×12, 50 cm⁻¹, 5.5 km/s, 7.2 ps, 2.2%; branch 1 at q = (1/7, 1/21, 1/21), ×24, 33 cm⁻¹, 3.0 km/s, 14 ps, 2.2%; branch 3 at q = (2/21, 2/21, 2/21), ×8, 61 cm⁻¹, 5.6 km/s, 9.2 ps, 1.7%. The modes nearest Γ also stand for the longer waves that the mesh misses, so their shares, and those of the lowest frequencies, depend on the mesh. The four-phonon rates are sampled at random, so the lifetime and share of a mode that is scattered mostly that way can be far off.", "It would be 74% higher without four-phonon scattering, the same with one isotope of each element, and 1% higher by relaxation times. Tunnelling between modes gives 10% of it, or 0.25 W/(m K), which is left out of the shares of the heat above. Our own correction for the longest sound waves, which phono3py's mesh samples poorly, gives 12% of the conductivity. In grains of 100 nm, whose walls scatter every phonon, it is 1.75 W/(m K), or 72% as much. Of the heat in those grains, tunnelling aside, half is carried below 94 cm⁻¹ and nine tenths below 205, and the lowest three branches carry 85%. Tunnelling isn't calculated again for the mean values without four-phonon scattering, with one isotope of each element and in grains, but is held at 0.25 W/(m K).", "By the fitted force constants, the lowest optical mode at Γ is 178 cm⁻¹, with 63% of its kinetic energy on S and 37% on Mn; and the lowest mode of the waves that double the cell, at X, is 83 cm⁻¹, moving the atoms mostly across the wavevector, with 86% of its kinetic energy on Mn and 14% on S.", "At 600 K its phonons are strongly damped. Heat then also shifts their frequencies, which is left out, and can change the value by a third or more.", "A separate calculation of its harmonic spectrum, by frozen waves, found no imaginary mode at its own wavevectors.", "The remaining notes are on the crystal's structure and ground state.", "The crystal lies 45 meV per atom above another structure of this formula, a measured one (COD 9008854) in space group F-43m.", "In its magnetic order, a distortion strains the crystal by up to 0.4%, which is averaged out in the structure that is given.", "Without a U, the gap in r²SCAN of a compound with moments on an open d shell can be several times too narrow."]}, "run_times": {"this_property": ["Drawing of randomly displaced supercells: 1 s on 4 vCPUs (AMD EPYC).", "r²SCAN single point, 54 runs (spin-polarised): from 9 s (24 atoms, 15 k-points) to 43 s (32 atoms, 36 k-points) on 16 vCPUs (AMD EPYC), summing to 16 min.", "r²SCAN single point, 16 runs (spin-polarised): from 25 s (16 atoms, 3×3×3 k-mesh) to 42 s (20 atoms, 18 k-points) on 4 vCPUs (AMD EPYC), summing to 9.2 min.", "PBEsol+U single point, 2 runs (4 atoms, spin-polarised): 5 s (196 k-points) and 7 s (500 k-points) on 4 vCPUs (AMD EPYC).", "PBEsol+U relaxation (4 atoms, 196 k-points, spin-polarised, 5 steps): 8 s on 4 vCPUs (AMD EPYC).", "PBEsol+U single point with band energies, 2 runs (4 atoms, 500 k-points, spin-polarised): 5 s (bands at 8 k-points) and 10 s (bands at 99 k-points) on 4 vCPUs (AMD EPYC).", "PBEsol+U DFPT permittivity and Born charges with their ground state (4 atoms, 242 k-points, 1,936-point k-mesh for the field's response in a reduced basis, 3,872-point k-mesh for the sum of the electric susceptibility, spin-polarised): 2.5 min on 16 vCPUs (AMD EPYC).", "phono3py and FourPhonon, phonon Boltzmann transport with three-phonon scattering and randomly sampled four-phonon processes, after a fit of force constants to given forces (2 atoms, 9,261 three-phonon q-points): 1.7 min on 16 vCPUs (AMD EPYC).", "Together these used 5.9 vCPU-hours."]}}